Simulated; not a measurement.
{"formula": "CdBr2", "space_group": "P6_3mc", "property": "refractive index and optical absorption", "method": {"name": "r²SCAN+rVV10 by independent particles, moved to HSE06's gap, without excitons, local fields, phonons or spin–orbit coupling", "program": "dft", "known_error": "In our tests on 54 crystals with direct gaps over 1.2 eV, it missed the refractive index measured below the gap by 3% on average, while Abbe numbers were about a quarter too high, and absorption near the edge was often only half the measured."}, "notes": ["Local fields would lower the index and the absorption most for light polarised perpendicular to its layers. In our tests on four layered semiconductors, that index less the one within the layers was 0.2 to 0.6 too high, so a large birefringence may be half the real one, and a small one many times too small or of the wrong sign.", "The onsets rest on HSE06's gap, which is too narrow in such halides, and leave out excitons, which lower a real edge and so take back part of that error. In our tests on five, that gap lay from 1.5 eV under the measured edge of absorption to 0.3 above it.", "The remaining notes are on the crystal's structure and ground state.", "The gap of a halide in r²SCAN+rVV10 is typically 25 to 35% too narrow, by our tests."], "caution": "Some of these results are doubtful; see the notes after them.", "structure": {"cell": {"a": 3.98, "c": 12.567}, "sites": [["Cd", "2b", "1/3", "2/3", 0], ["Br", "2a", 0, 0, 0.1246], ["Br", "2b", "1/3", "2/3", 0.3753]], "relaxed_in": "r²SCAN+rVV10", "starting_structure": "a calculated one from the Materials Project"}, "values": {"refractive_index_at_long_wavelengths": 2.0, "electronic_permittivity": 3.99, "refractive_index_at_589_nm": 2.05, "refractive_index_at_589_nm_by_polarisation": {"across c": 2.06, "along c": 2.03}, "birefringence_at_long_wavelengths": 0.029, "birefringence_at_589_nm": 0.031, "abbe_number": 26, "onset_of_direct_absorption_at_1_per_μm_eV": 4.25, "onset_above_band_gap_eV": 0.19, "onset_of_direct_absorption_at_10_per_μm_eV": 4.97, "direct_absorption_at_589_nm_per_μm": 0, "efficiency_of_an_ideal_solar_cell_0.5_μm_thick_by_direct_absorption_percent": 0.0}, "measured": ["Measured on CdBr2 (R-3m): refractive index 1.866 (at 589 nm, least principal value).", "Measured on CdBr2 (R-3m): refractive index 2.027 (at 589 nm, middle principal value)."], "ground_state": {"method": "r²SCAN+rVV10", "program": "dft", "energy_above_hull_meV_per_atom": 0, "magnetic_order": "none"}, "notes_on_the_results": {"notes": ["Every transition is moved up by 0.62 eV, which makes the least direct gap 4.07 eV, as in HSE06. That is also its band gap, to within 0.02 eV.", "The transition across r²SCAN+rVV10's least direct gap, at Γ, is forbidden or nearly so: its Kane energy 2|p|²/m is under 0.01 eV. The first transition at that point whose mean Kane energy is 1 eV or more lies 0.14 eV higher.", "Some polarisation reaches 1 per μm at 4.21 eV, and at 4.47 eV all of them do, a spread of 0.26 eV. By axis, it is first reached at 4.47 eV across c and 4.21 eV along c.", "Up to 11 eV, the mean ε₂, smoothed, has peaks of 6.2 at 6.5 eV, 7.6 at 7.9 eV and 5.7 at 9.9 eV.", "Spin–orbit coupling, which is left out, narrows the least direct gap by 0.17 eV, and may move the onsets by as much."]}, "run_times": {"this_property": ["HSE06 single point with band energies (6 atoms, 50 k-points, bands at 6 k-points): 18 s on 16 vCPUs (AMD EPYC).", "r²SCAN+rVV10 single point with independent-particle optics, 2 runs (6 atoms, 147 k-points): 14 s (1 k-point for the optics, 14 empty bands) and 1.8 min (32 empty bands) on 4 vCPUs (AMD EPYC).", "Together these used 13 vCPU-minutes."]}}